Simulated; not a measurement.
{"material": "CdPSe₃ on ZrNI", "family": "stacked monolayers of unlike semiconductors", "design": {"first": "ZrNI", "second": "CdPSe3"}, "what": "The band offsets of one monolayer on another. The barrier for an electron is the second sheet's conduction edge less the first's, and for a hole the first's valence edge less the second's. Where a sheet's two faces are of different elements, the one named last faces the other sheet. A polar sheet's free structure may be given either way up. No sheet's stability was tested. Structures are Cartesian, in Å.", "method": "Each free sheet is relaxed in r²SCAN+rVV10 within its structure type, after a rough relaxation in PBEsol. Its band edges against the vacuum are HSE06's, with r²SCAN's shift by spin–orbit coupling. A slightly strained common cell, relaxed in r²SCAN+rVV10, adds the dipole that joining makes. It stands for a twisted or incommensurate stack, on which the spacing and binding depend. The sheets' mixing of states and screening of each other are left out, as are excitons, and an alloy is one ordered cell. All is in VASP, without spin polarisation.", "check_against_measurements": {"summary": "No barrier for electrons was scored against a measurement in this family. Five between dichalcogenides of Mo, W or Pt were missed by 0.07 eV on average (Baranowski 2017, Li 2021, Catanzaro 2023, Zhao 2024, Zhang 2025). The one that was found for another sheet, from MoS₂ into BN, is converted from two measurements for holes that disagree (Xing 2020, Huberich 2026), and the calculation is 1.3 eV under their mean. The barrier for holes failed its check, mostly through doubtful measurements that it missed by up to 2.8 eV, as from WSe₂ into SnS₂ (Zribi 2019). It was 0.4 to 0.5 eV too small into BN from three dichalcogenides (Ulstrup 2019, Sushko 2020, Magorrian 2022), and 0.4 too large from MoSe₂ into PbI₂ (Xiao 2020). From WS₂ into GaS it is 0.97 eV, against 0.58 for stoichiometric GaS and 0.92 for a sulphur-poor film (Lu 2021). The least change below is a guess from those misses. No binding energy was checked.", "properties": {"barrier for electrons": {"bar": "unchecked", "least_change_taken_as_resolved": "0.6 eV"}}, "failed": {"barrier for holes": "an error in a change of 1.12 eV, against a bar of 0.35 and 1.07 for predicting no change, mostly through three doubtful measurements among nine"}}, "caution": "Some of these results are doubtful; see the notes after them.", "first": {"name": "ZrNI", "formula": "ZrNI", "structure_type": "like β-ZrNCl", "edges_against_the_facing_vacuum_eV": {"r2SCAN": {"valence": -5.432, "conduction": -4.397}, "HSE06": {"valence": -5.728, "conduction": -4.191}, "HSE06_with_spin_orbit_shift": {"valence": -5.343, "conduction": -4.175}}, "edges_in_this_cell's_zone": ["Γ", "K"], "gap_eV": 1.168, "least_direct_gap_eV": 2.398, "vacuum_rise_from_far_to_facing_side_eV": -0.0, "before_relaxing": {"symbols": ["I", "Zr", "N", "N", "Zr", "I"], "cell": [[3.62, 0.0, 0.0], [-1.81, 3.135012, 0.0], [0.0, 0.0, 21.206068]], "positions": [[1.81, 1.045004, 7.0], [0.0, 0.0, 9.303034], [-0.0, 2.090008, 9.753034], [0.0, 0.0, 11.453034], [-0.0, 2.090008, 11.903034], [1.81, 1.045004, 14.206068]]}, "relaxed": {"symbols": ["I", "Zr", "N", "N", "Zr", "I"], "cell": [[3.727446, 0.0, 0.0], [-1.863723, 3.228063, 0.0], [0.0, 0.0, 20.955264]], "positions": [[1.863723, 1.076021, 7.0], [0.0, -0.0, 9.203664], [0.0, 2.152042, 9.609057], [0.0, -0.0, 11.346207], [0.0, 2.152042, 11.7516], [1.863723, 1.076021, 13.955264]]}}, "second": {"name": "CdPSe3", "formula": "CdPSe3", "structure_type": "a honeycomb of cations around pairs of P, like FePS₃", "edges_against_the_facing_vacuum_eV": {"r2SCAN": {"valence": -5.884, "conduction": -4.01}, "HSE06": {"valence": -6.225, "conduction": -3.851}, "HSE06_with_spin_orbit_shift": {"valence": -6.217, "conduction": -3.848}}, "edges_in_this_cell's_zone": ["K", "Γ"], "gap_eV": 2.368, "least_direct_gap_eV": 2.608, "vacuum_rise_from_far_to_facing_side_eV": 0.0, "before_relaxing": {"symbols": ["Cd", "Cd", "Se", "Se", "Se", "Se", "Se", "Se", "P", "P"], "cell": [[6.65399, 0.0, 0.0], [-3.326995, 5.762524, 0.0], [0.0, 0.0, 17.541777]], "positions": [[0.0, 0.0, 8.876897], [3.326995, 1.920841, 8.66488], [-1.003358, 1.968342, 7.0], [1.120682, 2.036079, 10.541777], [-1.120682, 5.647286, 7.0], [-2.124039, 3.773946, 10.541777], [1.003358, 5.715023, 10.541777], [2.124039, 3.90942, 7.0], [0.0, 3.841683, 7.637101], [0.0, 3.841683, 9.904676]]}, "relaxed": {"symbols": ["Cd", "Cd", "Se", "Se", "Se", "Se", "Se", "Se", "P", "P"], "cell": [[6.523914, 1e-06, 0.0], [-3.261958, 5.649875, 0.0], [0.0, 0.0, 17.546954]], "positions": [[0.0, 0.0, 8.832811], [3.261957, 1.883292, 8.714143], [-1.013118, 1.935481, 7.0], [1.079222, 1.973647, 10.546954], [-1.079223, 5.559521, 7.0], [-2.09234, 3.728418, 10.546954], [1.013117, 5.597686, 10.546954], [2.09234, 3.804749, 7.0], [-0.0, 3.766584, 7.644017], [-0.0, 3.766584, 9.902937]]}}, "alignment": "type I, with both carriers lowest in ZrNI", "barriers_from_first_into_second_eV": {"electron": 0.344, "hole": 0.856}, "stack": {"principal_strains": [[-0.0145, -0.0145], [0.0151, 0.0151]], "spacing_A": 3.672, "rigid_binding_meV_per_A2": 13.56, "rise_of_second_sheet_by_the_dipole_eV": 0.018, "before_relaxing": {"symbols": ["I", "Zr", "N", "N", "Zr", "I", "I", "Zr", "N", "N", "Zr", "I", "I", "Zr", "N", "N", "Zr", "I", "I", "Zr", "N", "N", "Zr", "I", "I", "Zr", "N", "N", "Zr", "I", "I", "Zr", "N", "N", "Zr", "I", "I", "Zr", "N", "N", "Zr", "I", "I", "Zr", "N", "N", "Zr", "I", "I", "Zr", "N", "N", "Zr", "I", "I", "Zr", "N", "N", "Zr", "I", "I", "Zr", "N", "N", "Zr", "I", "I", "Zr", "N", "N", "Zr", "I", "I", "Zr", "N", "N", "Zr", "I", "Cd", "Cd", "Se", "Se", "Se", "Se", "Se", "Se", "P", "P", "Cd", "Cd", "Se", "Se", "Se", "Se", "Se", "Se", "P", "P", "Cd", "Cd", "Se", "Se", "Se", "Se", "Se", "Se", "P", "P", "Cd", "Cd", "Se", "Se", "Se", "Se", "Se", "Se", "P", "P"], "cell": [[13.245111, 0.0, 0.0], [6.622555, 11.470602, 0.0], [0.0, 0.0, 27.976218]], "positions": [[9.679119, 8.529422, 7.0], [10.188547, 10.588248, 9.203664], [11.716829, 9.117658, 9.609057], [10.188547, 10.588248, 11.346207], [11.716829, 9.117658, 11.7516], [9.679119, 8.529422, 13.955264], [13.245111, 7.647068, 7.0], [13.754538, 9.705894, 9.203664], [15.28282, 8.235304, 9.609057], [13.754538, 9.705894, 11.346207], [15.28282, 8.235304, 11.7516], [13.245111, 7.647068, 13.955264], [16.811102, 6.764714, 7.0], [17.32053, 8.82354, 9.203664], [5.603701, 7.35295, 9.609057], [17.32053, 8.82354, 11.346207], [5.603701, 7.35295, 11.7516], [16.811102, 6.764714, 13.955264], [7.131983, 5.88236, 7.0], [7.64141, 7.941186, 9.203664], [9.169692, 6.470596, 9.609057], [7.64141, 7.941186, 11.346207], [9.169692, 6.470596, 11.7516], [7.131983, 5.88236, 13.955264], [10.697974, 5.000006, 7.0], [11.207401, 7.058832, 9.203664], [12.735684, 5.588242, 9.609057], [11.207401, 7.058832, 11.346207], [12.735684, 5.588242, 11.7516], [10.697974, 5.000006, 13.955264], [14.263966, 4.117652, 7.0], [14.773393, 6.176478, 9.203664], [3.056564, 4.705888, 9.609057], [14.773393, 6.176478, 11.346207], [3.056564, 4.705888, 11.7516], [14.263966, 4.117652, 13.955264], [4.584846, 3.235298, 7.0], [5.094273, 5.294124, 9.203664], [6.622555, 3.823534, 9.609057], [5.094273, 5.294124, 11.346207], [6.622555, 3.823534, 11.7516], [4.584846, 3.235298, 13.955264], [8.150837, 2.352944, 7.0], [8.660265, 4.41177, 9.203664], [10.188547, 2.94118, 9.609057], [8.660265, 4.41177, 11.346207], [10.188547, 2.94118, 11.7516], [8.150837, 2.352944, 13.955264], [11.716829, 1.47059, 7.0], [12.226256, 3.529416, 9.203664], [13.754538, 2.058826, 9.609057], [12.226256, 3.529416, 11.346207], [13.754538, 2.058826, 11.7516], [11.716829, 1.47059, 13.955264], [2.037709, 0.588236, 7.0], [2.547137, 2.647062, 9.203664], [4.075419, 1.176472, 9.609057], [2.547137, 2.647062, 11.346207], [4.075419, 1.176472, 11.7516], [2.037709, 0.588236, 13.955264], [12.226256, 11.176484, 7.0], [6.113128, 1.764708, 9.203664], [7.64141, 0.294118, 9.609057], [6.113128, 1.764708, 11.346207], [7.64141, 0.294118, 11.7516], [12.226256, 11.176484, 13.955264], [15.792248, 10.29413, 7.0], [9.67912, 0.882354, 9.203664], [17.829957, 10.882366, 9.609057], [9.67912, 0.882354, 11.346207], [17.829957, 10.882366, 11.7516], [15.792248, 10.29413, 13.955264], [6.113128, 9.411776, 7.0], [0.0, 0.0, 9.203664], [8.150837, 10.000012, 9.609057], [0.0, 0.0, 11.346207], [8.150837, 10.000012, 11.7516], [6.113128, 9.411776, 13.955264], [3.621278, 5.905301, 19.143407], [3.621277, 2.081767, 19.262075], [5.837015, 5.81358, 20.976218], [4.808579, 3.954791, 17.429264], [9.056532, 4.032276, 20.976218], [7.960991, 5.852322, 17.429264], [8.028095, 2.173488, 17.429264], [5.904119, 2.134745, 20.976218], [6.932555, 3.993533, 20.332201], [6.932555, 3.993533, 18.073281], [10.243833, 5.905301, 19.143407], [10.243833, 2.081767, 19.262075], [12.459571, 5.81358, 20.976218], [11.431135, 3.954791, 17.429264], [15.679087, 4.032276, 20.976218], [14.583547, 5.852322, 17.429264], [14.650651, 2.173488, 17.429264], [12.526674, 2.134745, 20.976218], [13.555111, 3.993533, 20.332201], [13.555111, 3.993533, 18.073281], [0.31, 0.17, 19.143407], [6.932555, 7.817068, 19.262075], [9.148293, 11.548881, 20.976218], [8.119857, 9.690093, 17.429264], [12.36781, 9.767577, 20.976218], [11.272269, 11.587623, 17.429264], [11.339373, 7.908789, 17.429264], [9.215396, 7.870046, 20.976218], [10.243833, 9.728835, 20.332201], [10.243833, 9.728835, 18.073281], [6.932556, 0.17, 19.143407], [13.55511, 7.817068, 19.262075], [15.770848, 11.548881, 20.976218], [14.742412, 9.690093, 17.429264], [18.990365, 9.767577, 20.976218], [17.894824, 11.587623, 17.429264], [17.961928, 7.908789, 17.429264], [15.837952, 7.870046, 20.976218], [16.866389, 9.728835, 20.332201], [16.866389, 9.728835, 18.073281]]}, "relaxed": {"symbols": ["I", "Zr", "N", "N", "Zr", "I", "I", "Zr", "N", "N", "Zr", "I", "I", "Zr", "N", "N", "Zr", "I", "I", "Zr", "N", "N", "Zr", "I", "I", "Zr", "N", "N", "Zr", "I", "I", "Zr", "N", "N", "Zr", "I", "I", "Zr", "N", "N", "Zr", "I", "I", "Zr", "N", "N", "Zr", "I", "I", "Zr", "N", "N", "Zr", "I", "I", "Zr", "N", "N", "Zr", "I", "I", "Zr", "N", "N", "Zr", "I", "I", "Zr", "N", "N", "Zr", "I", "I", "Zr", "N", "N", "Zr", "I", "Cd", "Cd", "Se", "Se", "Se", "Se", "Se", "Se", "P", "P", "Cd", "Cd", "Se", "Se", "Se", "Se", "Se", "Se", "P", "P", "Cd", "Cd", "Se", "Se", "Se", "Se", "Se", "Se", "P", "P", "Cd", "Cd", "Se", "Se", "Se", "Se", "Se", "Se", "P", "P"], "cell": [[13.245111, 0.0, 0.0], [6.622555, 11.470602, 0.0], [0.0, 0.0, 28.20823]], "positions": [[9.679305, 8.529773, 7.000103], [10.189264, 10.58816, 9.219671], [11.718307, 9.118577, 9.636464], [10.18948, 10.58756, 11.388326], [11.718397, 9.117711, 11.804165], [9.677371, 8.53036, 14.026459], [13.245236, 7.64722, 7.000489], [13.755511, 9.705291, 9.217729], [15.283378, 8.233791, 9.63637], [13.756719, 9.703921, 11.38641], [15.28322, 8.234242, 11.804423], [13.247579, 7.648124, 14.033566], [16.811101, 6.764868, 7.000009], [17.320402, 8.822896, 9.219543], [5.6045, 7.353448, 9.636277], [17.320687, 8.821848, 11.38833], [5.60353, 7.352657, 11.804754], [16.807967, 6.759948, 14.030752], [7.132476, 5.882535, 7.000051], [7.6417, 7.941, 9.219505], [9.170457, 6.470903, 9.636604], [7.641373, 7.941799, 11.387689], [9.170083, 6.470564, 11.803528], [7.122133, 5.88216, 14.011532], [10.698232, 5.000346, 7.000007], [11.207677, 7.059851, 9.217777], [12.734905, 5.589543, 9.636437], [11.208056, 7.060181, 11.38737], [12.735446, 5.589098, 11.804641], [10.691702, 5.007112, 14.024649], [14.263974, 4.117793, 7.000012], [14.772991, 6.176206, 9.217846], [3.05662, 4.706419, 9.636681], [14.772622, 6.176043, 11.387471], [3.056191, 4.70647, 11.803636], [14.261202, 4.115596, 14.025675], [4.584864, 3.235843, 7.000048], [5.094239, 5.295321, 9.217619], [6.62257, 3.824061, 9.635121], [5.092336, 5.295524, 11.38524], [6.62212, 3.823644, 11.797626], [4.582625, 3.226329, 14.010435], [8.150778, 2.352872, 7.0], [8.661126, 4.411833, 9.217428], [10.189071, 2.941187, 9.635438], [8.661627, 4.413143, 11.3842], [10.188505, 2.942101, 11.802662], [8.15317, 2.35621, 14.000552], [11.716855, 1.470882, 7.000407], [12.226115, 3.530772, 9.219277], [13.753794, 2.059496, 9.636764], [12.226305, 3.531649, 11.387633], [13.755125, 2.059802, 11.804657], [11.719512, 1.476799, 14.027761], [2.038068, 0.588459, 7.000474], [2.54735, 2.64755, 9.219303], [4.074371, 1.176566, 9.635837], [2.545941, 2.647007, 11.387022], [4.07567, 1.176458, 11.803545], [2.040112, 0.584815, 14.032624], [12.226427, 11.176474, 7.000052], [6.111955, 1.764558, 9.217184], [7.641124, 0.294045, 9.63576], [6.11175, 1.763677, 11.383479], [7.641651, 0.294121, 11.801033], [12.236072, 11.173818, 14.017851], [15.792477, 10.294079, 7.000042], [9.679219, 0.882513, 9.218834], [17.830207, 10.881283, 9.636581], [9.68105, 0.882393, 11.385407], [17.829851, 10.882855, 11.804174], [15.801057, 10.297947, 14.018889], [6.113215, 9.411713, 7.000493], [0.000301, 8.5e-05, 9.218201], [8.151567, 10.000256, 9.637106], [0.000601, 0.000255, 11.387816], [8.15118, 9.999802, 11.805652], [6.11347, 9.413554, 14.033534], [3.615097, 5.906982, 19.392288], [3.618984, 2.080183, 19.506571], [5.850574, 5.799215, 21.206897], [4.833319, 3.968518, 17.703146], [9.037433, 4.027637, 21.20823], [7.966383, 5.831731, 17.706511], [8.01268, 2.184547, 17.716108], [5.910689, 2.154797, 21.206933], [6.93326, 3.99455, 20.582606], [6.934584, 3.995632, 18.335115], [10.240573, 5.903996, 19.392795], [10.246536, 2.081561, 19.507563], [12.472689, 5.79725, 21.203725], [11.455534, 3.953041, 17.692905], [2.414315, 4.027754, 21.204049], [14.576832, 5.834723, 17.68783], [1.392696, 2.18927, 17.684436], [12.53565, 2.153214, 21.203964], [13.556245, 3.993954, 20.575567], [13.557906, 3.992566, 18.32304], [0.305779, 0.169315, 19.389059], [6.93192, 7.818881, 19.506157], [2.53754, 0.060954, 21.205332], [8.138444, 9.693798, 17.684379], [12.346707, 9.763796, 21.203865], [4.633994, 0.102996, 17.69991], [11.328591, 7.926539, 17.688323], [9.223114, 7.888594, 21.204897], [10.242771, 9.728254, 20.576456], [10.24047, 9.727483, 18.323731], [6.925798, 0.167673, 19.395446], [13.555235, 7.815863, 19.504078], [9.162753, 0.06168, 21.204601], [14.755705, 9.687174, 17.700569], [5.72497, 9.764785, 21.202843], [11.260784, 0.093917, 17.68306], [4.705017, 7.925404, 17.691153], [15.846637, 7.887894, 21.206455], [16.865699, 9.727781, 20.576557], [16.865071, 9.726966, 18.324022]]}}, "notes_on_the_results": {"warnings": ["One barrier is too near zero for this method to settle the type of alignment."]}, "run_times": ["r²SCAN+rVV10 relaxation of a free sheet in VASP, on 9×9 k-points (6 atoms): 434 s on 16 vCPUs (AMD EPYC).", "r²SCAN and HSE06 bands of a free sheet in VASP, on 12×12 k-points (6 atoms): 520 s on 16 vCPUs (AMD EPYC).", "r²SCAN bands of a free sheet with spin–orbit coupling in VASP, on 24×24 k-points (6 atoms): 272 s on 16 vCPUs (Intel Xeon).", "r²SCAN+rVV10 relaxation of a free sheet in VASP, on 5×5 k-points (10 atoms): 875 s on 16 vCPUs (AMD EPYC).", "r²SCAN and HSE06 bands of a free sheet in VASP, on 6×6 k-points (10 atoms): 151 s on 60 vCPUs (AMD EPYC).", "r²SCAN bands of a free sheet with spin–orbit coupling in VASP, on 6×6 k-points (10 atoms): 87 s on 60 vCPUs (AMD EPYC).", "r²SCAN+rVV10 search for the stack's spacing in VASP, on 2×2 k-points (118 atoms): 4,085 s on 60 vCPUs (AMD EPYC).", "r²SCAN+rVV10 relaxation of the stack in VASP, on 2×2 k-points (118 atoms): 4,388 s on 60 vCPUs (AMD EPYC).", "r²SCAN+rVV10 energy and dipole of the stack in VASP, on 2×2 k-points (118 atoms): 2,203 s on 60 vCPUs (AMD EPYC).", "r²SCAN+rVV10 energy and dipole of the stack's lower sheet in VASP, on 2×2 k-points (78 atoms): 1,377 s on 60 vCPUs (AMD EPYC).", "r²SCAN+rVV10 energy and dipole of the stack's upper sheet in VASP, on 2×2 k-points (40 atoms): 422 s on 60 vCPUs (AMD EPYC)."]}